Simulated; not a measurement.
{"material": "amorphous SiO₂/largely crystalline HfO₂ with an oxide layer of 75% Ti and 25% Te", "family": "dipole layers between amorphous silica and largely crystalline hafnia", "design": {"dopant": "Ti", "codopant": "Te", "share": 25}, "added_cations_1e14_per_cm2": {"Te": 1.81, "Ti": 5.44}, "method": "Learned potentials made this structure. NEP89 quenched the two films, and PET-MAD relaxed them, and then, with every mass set to 25 u, melted the middle of the stack at 5000 K, held it at 3200 K for 4.5 ps, cooled it to 1400 K in 9 ps and then to 100 K, and relaxed it. r²SCAN at 500 eV (PAW, Γ point, dipole correction) then relaxed it for up to 12 steps, towards 0.12 eV/Å. Atoms tagged 0 stayed where the potentials put them, and those tagged 2 moved as one body. The undoped stacks' and crystalline oxides' values were calculated beforehand in the DFT code, with the same PAW files. A threshold shift is the vacuum step of a blank, which is the same stack with a layer of HfO₂, less this stack's.", "check_against_measurements": "This method missed its check: for six elements, differences between mean shifts were 0.32 V off, where 0.25 was allowed and predicting no change gives 0.44. That supports a large change's direction, and not its size. The other quantities are unchecked. No measured shift was compared for Te. Measured with Ti alone, in other stacks: about +0.25 V for 1 nm of its oxide (Maeng et al., Applied Physics Letters 96, 082905, 2010).", "limits": "There is no silicon channel, gate metal or fixed charge, and the layer was put at the interface by hand. The potentials have no explicit long-range electrostatics. PET-MAD's energies favour large dipoles more than r²SCAN's do, so it probably exaggerates differences between layers. The slab's free faces can set its gap. The melt's height is fixed by an assumed volume for each oxide, which the added thickness mostly repeats.", "note": "This is one small glass. Its step scatters from glass to glass by 0.6 to 1.2 V, depending on the layer, so only the mean of many is a prediction. A state's shares are as the DFT code divides it among the atoms, and another division would give other shares.", "zero_of_the_shifts": "The blank only adds HfO₂ to HfO₂, which should shift nothing, yet its vacuum step lies 0.26 ± 0.05 V from that of the stack with no layer, for an unknown cause. So the zero of these shifts is unsure by about that much, and those from the blank were mostly more negative than the measured ones.", "threshold_shift_of_all_cells_V": {"mean": -0.373, "standard_error": 0.063, "cells": 126, "mean_from_the_stack_with_no_layer": -0.104}, "r2SCAN": {"vacuum_step_hafnia_less_silica_eV": -1.496, "slab_gap_eV": 3.552, "highest_filled_state_shares": {"O": 0.83, "Si": 0.0, "Hf": 0.02, "Ti": 0.03, "Te": 0.13}, "lowest_empty_state_shares": {"O": 0.2, "Si": 0.0, "Hf": 0.02, "Ti": 0.76, "Te": 0.02}, "threshold_shift_V": 0.545, "largest_force_left_eV_per_angstrom": 0.097, "dopants": {"Te": {"effective_coordination_number": 3.55, "oxygen_bond_angstrom": 1.943, "share_of_its_oxygens_on_Si": 0.0, "share_of_its_oxygens_on_Hf": 0.71}, "Ti": {"effective_coordination_number": 4.37, "oxygen_bond_angstrom": 1.867, "share_of_its_oxygens_on_Si": 0.27, "share_of_its_oxygens_on_Hf": 0.5}}, "Si_O_Si_bridges": 46, "oxygens_on_one_Si": 5, "O_O_bonds": 0}, "structure_from_the_learned_potentials": {"cell_angstrom": [10.5, 10.5, 29.0], "elements": "O O O O Si O O Si O O O Si O O Si O O Si O O O O O O O O O O Si O Si O Si O O Si O Si O O O O Si O Si O O Si O O Si Si Si O O Si O O O O O Si Si O Si Si O Si Si Si O O O O O O O O O O Hf Hf Hf Hf Hf O Hf O O Hf Hf O O O O O O O O Hf O O O Hf Hf O Hf O O Hf Hf O Hf O O Hf O O O O O O Hf O O Hf Hf Hf O O Hf Hf Hf O Hf O O O O O O O O O Ti Ti O O O O O O O O O Te O O O O Ti O Ti Ti Te Ti O O", "tags": "010000101011000010001100101101100111011101101010101010001111111000110110212121212221211122121222221122121221111222212111122112112111222211111221111111111111111111111111", "positions_angstrom": [[1.927, 1.31, 7.56], [8.915, 7.892, 12.14], [3.949, 4.829, 5.789], [0.362, 1.265, 5.44], [1.901, 1.433, 5.928], [4.692, 8.739, 5.305], [6.894, 6.402, 12.005], [2.369, 4.428, 5.919], [1.272, 1.278, 12.161], [0.579, 6.617, 7.363], [1.281, 6.45, 11.804], [5.66, 5.403, 11.642], [9.398, 4.539, 7.14], [5.057, 4.369, 7.99], [8.849, 8.543, 5.985], [2.846, 0.21, 5.413], [0.994, 9.173, 11.86], [0.757, 1.27, 8.677], [10.086, 7.746, 5.264], [2.122, 8.178, 5.784], [6.987, 9.73, 12.351], [9.417, 5.337, 11.649], [7.41, 8.107, 5.352], [7.438, 3.297, 8.366], [5.504, 2.332, 9.734], [5.612, 6.641, 6.599], [5.064, 7.871, 9.363], [2.64, 8.162, 10.129], [5.364, 5.053, 6.559], [1.296, 3.894, 11.655], [4.537, 1.284, 10.441], [6.166, 9.104, 7.423], [8.04, 3.655, 6.888], [3.109, 2.056, 10.543], [0.31, 5.156, 9.493], [9.04, 8.218, 9.178], [9.86, 1.13, 7.872], [0.638, 0.079, 13.053], [4.946, 0.819, 11.937], [0.647, 2.416, 9.768], [2.357, 2.89, 5.366], [8.501, 9.487, 10.129], [8.377, 6.553, 11.383], [6.804, 4.389, 6.078], [1.612, 2.407, 11.088], [1.598, 4.3, 7.375], [4.561, 8.699, 11.812], [5.981, 8.136, 6.116], [9.493, 10.367, 12.653], [1.528, 5.65, 5.164], [5.366, 9.871, 12.564], [9.491, 1.085, 6.285], [6.044, 3.678, 9.093], [8.904, 10.156, 5.833], [3.611, 9.394, 7.611], [0.962, 7.053, 5.846], [5.675, 3.758, 15.98], [0.106, 8.102, 9.549], [8.303, 6.895, 9.782], [1.177, 10.427, 9.529], [6.248, 4.658, 10.341], [8.485, 9.424, 11.792], [4.1, 7.699, 10.652], [8.875, 8.168, 7.559], [4.966, 9.235, 8.502], [0.256, 5.11, 7.878], [4.296, 6.192, 11.218], [0.48, 5.214, 11.121], [3.306, 9.262, 6.012], [1.248, 8.987, 10.255], [4.793, 10.473, 9.515], [8.444, 2.309, 6.065], [2.497, 6.598, 23.773], [1.823, 9.623, 13.921], [2.493, 1.349, 23.776], [4.272, 10.488, 18.359], [5.995, 9.039, 23.832], [9.501, 2.944, 19.709], [4.242, 1.389, 21.822], [2.387, 0.185, 20.097], [9.496, 5.227, 22.302], [4.245, 2.642, 23.406], [0.746, 7.891, 23.404], [9.174, 4.236, 18.039], [7.744, 7.892, 23.404], [0.133, 6.96, 14.28], [1.072, 6.456, 19.022], [7.713, 0.436, 18.35], [7.744, 1.391, 21.821], [0.745, 2.641, 23.405], [7.68, 1.813, 19.752], [2.496, 9.039, 23.836], [9.398, 10.252, 16.448], [0.747, 4.113, 22.016], [0.741, 1.39, 21.82], [2.495, 3.79, 23.834], [9.494, 6.596, 23.774], [7.742, 6.641, 21.819], [9.666, 5.881, 16.758], [2.346, 9.667, 18.236], [5.993, 6.598, 23.774], [9.495, 3.787, 23.827], [5.848, 2.801, 19.888], [2.497, 10.477, 22.307], [9.506, 9.814, 18.496], [5.995, 1.349, 23.776], [5.995, 5.228, 22.303], [7.452, 5.507, 18.061], [9.5, 0.322, 20.231], [7.616, 6.702, 19.637], [4.145, 1.593, 19.704], [7.745, 9.364, 22.016], [5.995, 10.478, 22.306], [9.496, 9.036, 23.827], [5.996, 3.789, 23.831], [6.144, 9.623, 18.554], [4.243, 6.639, 21.817], [5.508, 6.42, 15.192], [5.783, 7.922, 19.554], [2.848, 7.874, 19.061], [9.91, 2.844, 16.646], [4.245, 4.112, 22.016], [4.245, 7.89, 23.404], [3.932, 1.275, 15.271], [2.486, 5.567, 20.155], [7.745, 2.642, 23.404], [0.792, 1.911, 19.846], [5.863, 4.136, 18.272], [4.245, 9.362, 22.017], [1.886, 6.324, 17.078], [3.725, 6.698, 16.047], [4.221, 6.599, 19.695], [9.497, 10.477, 22.304], [0.749, 9.364, 22.017], [2.495, 5.227, 22.304], [7.744, 4.114, 22.015], [3.572, 8.686, 16.479], [5.969, 5.394, 20.148], [6.032, 0.285, 20.229], [8.101, 8.408, 18.758], [0.602, 0.73, 18.218], [9.495, 1.345, 23.777], [0.744, 6.638, 21.819], [9.552, 5.844, 19.716], [6.218, 4.92, 14.629], [0.45, 1.337, 16.195], [5.469, 4.506, 12.974], [0.507, 8.466, 18.572], [7.545, 3.027, 18.058], [8.023, 5.214, 14.574], [4.558, 5.775, 17.875], [2.532, 2.747, 19.881], [3.195, 4.626, 15.672], [1.948, 2.653, 16.39], [8.21, 8.127, 15.148], [1.277, 4.539, 16.265], [6.456, 9.549, 16.55], [0.283, 1.009, 14.453], [2.854, 7.11, 14.236], [4.336, 2.7, 17.88], [9.12, 6.528, 15.183], [1.94, 0.023, 16.39], [1.466, 7.604, 13.254], [3.926, 2.827, 16.117], [7.822, 9.939, 15.356], [3.304, 9.995, 15.124], [0.816, 4.435, 18.204], [4.899, 9.726, 14.09]]}, "structure_after_r2SCAN": {"cell_angstrom": [10.5, 10.5, 29.0], "elements": "O O O O Si O O Si O O O Si O O Si O O Si O O O O O O O O O O Si O Si O Si O O Si O Si O O O O Si O Si O O Si O O Si Si Si O O Si O O O O O Si Si O Si Si O Si Si Si O O O O O O O O O O Hf Hf Hf Hf Hf O Hf O O Hf Hf O O O O O O O O Hf O O O Hf Hf O Hf O O Hf Hf O Hf O O Hf O O O O O O Hf O O Hf Hf Hf O O Hf Hf Hf O Hf O O O O O O O O O Ti Ti O O O O O O O O O Te O O O O Ti O Ti Ti Te Ti O O", "tags": "010000101011000010001100101101100111011101101010101010001111111000110110212121212221211122121222221122121221111222212111122112112111222211111221111111111111111111111111", "positions_angstrom": [[1.927, 1.31, 7.56], [8.813, 7.885, 12.111], [3.949, 4.829, 5.789], [0.362, 1.265, 5.44], [1.901, 1.433, 5.928], [4.692, 8.739, 5.305], [6.804, 6.39, 11.979], [2.369, 4.428, 5.919], [1.184, 1.318, 12.108], [0.579, 6.617, 7.363], [1.142, 6.496, 11.791], [5.571, 5.395, 11.605], [9.398, 4.539, 7.14], [5.057, 4.369, 7.99], [8.849, 8.543, 5.985], [2.846, 0.21, 5.413], [0.889, 9.218, 11.817], [0.757, 1.27, 8.677], [10.086, 7.746, 5.264], [2.122, 8.178, 5.784], [6.856, 9.689, 12.364], [9.327, 5.316, 11.624], [7.41, 8.107, 5.352], [7.438, 3.297, 8.366], [5.479, 2.298, 9.672], [5.612, 6.641, 6.599], [5.03, 7.88, 9.375], [2.562, 8.148, 10.102], [5.364, 5.053, 6.559], [1.251, 3.932, 11.638], [4.494, 1.295, 10.409], [6.166, 9.104, 7.423], [8.04, 3.655, 6.888], [3.078, 2.094, 10.532], [0.272, 5.169, 9.488], [8.965, 8.21, 9.174], [9.86, 1.13, 7.872], [0.468, 0.175, 13.008], [4.889, 0.846, 11.911], [0.633, 2.444, 9.734], [2.357, 2.89, 5.366], [8.373, 9.469, 10.105], [8.289, 6.536, 11.356], [6.804, 4.389, 6.078], [1.578, 2.452, 11.061], [1.598, 4.3, 7.375], [4.434, 8.7, 11.81], [5.981, 8.136, 6.116], [9.353, 10.385, 12.595], [1.528, 5.65, 5.164], [5.23, 9.885, 12.547], [9.491, 1.085, 6.285], [6.034, 3.659, 9.081], [8.904, 10.156, 5.833], [3.611, 9.394, 7.611], [0.962, 7.053, 5.846], [5.415, 3.947, 15.914], [0.026, 8.112, 9.551], [8.228, 6.876, 9.756], [1.158, 10.428, 9.514], [6.203, 4.61, 10.356], [8.349, 9.408, 11.764], [4.021, 7.701, 10.63], [8.875, 8.168, 7.559], [4.966, 9.235, 8.502], [0.256, 5.11, 7.878], [4.22, 6.185, 11.16], [0.398, 5.231, 11.111], [3.306, 9.262, 6.012], [1.182, 8.989, 10.23], [4.76, 10.46, 9.524], [8.444, 2.309, 6.065], [2.152, 6.881, 23.646], [1.593, 9.735, 13.905], [2.147, 1.632, 23.649], [3.952, 10.727, 18.245], [5.649, 9.321, 23.704], [9.191, 3.191, 19.571], [3.896, 1.671, 21.694], [2.043, 0.436, 19.97], [9.15, 5.51, 22.174], [3.9, 2.924, 23.278], [0.401, 8.173, 23.276], [8.874, 4.455, 17.901], [7.398, 8.174, 23.276], [-0.064, 7.091, 14.26], [0.74, 6.699, 18.856], [7.381, 0.681, 18.204], [7.399, 1.674, 21.694], [0.4, 2.923, 23.277], [7.362, 2.048, 19.618], [2.15, 9.322, 23.708], [9.082, 10.488, 16.316], [0.401, 4.395, 21.888], [0.396, 1.672, 21.692], [2.15, 4.073, 23.706], [9.148, 6.878, 23.646], [7.397, 6.923, 21.692], [9.406, 6.204, 16.747], [2.022, 9.895, 18.132], [5.648, 6.88, 23.646], [9.15, 4.069, 23.7], [5.522, 3.04, 19.764], [2.152, 10.76, 22.179], [9.177, 10.057, 18.36], [5.649, 1.631, 23.649], [5.649, 5.51, 22.175], [7.138, 5.74, 17.931], [9.166, 0.579, 20.094], [7.291, 6.934, 19.504], [3.822, 1.838, 19.575], [7.399, 9.647, 21.888], [5.65, 10.76, 22.179], [9.15, 9.318, 23.7], [5.65, 4.072, 23.703], [5.819, 9.854, 18.435], [3.897, 6.921, 21.689], [5.286, 6.594, 15.082], [5.448, 8.151, 19.41], [2.514, 8.102, 18.928], [9.609, 3.057, 16.513], [3.899, 4.394, 21.889], [3.899, 8.172, 23.276], [3.687, 1.462, 15.171], [2.135, 5.829, 20.025], [7.4, 2.924, 23.277], [0.471, 2.148, 19.714], [5.556, 4.367, 18.161], [3.9, 9.645, 21.89], [1.625, 6.531, 16.934], [3.513, 6.893, 15.951], [3.885, 6.835, 19.576], [9.151, 10.76, 22.177], [0.403, 9.646, 21.89], [2.15, 5.509, 22.176], [7.399, 4.396, 21.887], [3.326, 8.875, 16.406], [5.635, 5.639, 20.023], [5.71, 0.533, 20.101], [7.785, 8.664, 18.693], [0.286, 0.958, 18.078], [9.15, 1.628, 23.649], [0.398, 6.921, 21.692], [9.23, 6.077, 19.61], [6.018, 5.08, 14.58], [0.177, 1.56, 16.082], [5.32, 4.531, 12.947], [0.178, 8.705, 18.426], [7.239, 3.265, 17.945], [7.827, 5.38, 14.607], [4.263, 6.001, 17.763], [2.205, 2.984, 19.752], [2.926, 4.825, 15.579], [1.654, 2.876, 16.253], [7.989, 8.379, 14.995], [1.009, 4.77, 16.129], [6.2, 9.673, 16.45], [0.062, 1.179, 14.342], [2.677, 7.263, 14.138], [4.002, 2.944, 17.764], [8.876, 6.764, 15.14], [1.679, 0.232, 16.284], [1.258, 7.706, 13.195], [3.651, 3.029, 15.998], [7.514, 10.158, 15.244], [3.071, 10.171, 15.068], [0.527, 4.65, 18.054], [4.706, 9.84, 14.061]]}, "run_times": ["melt and quench of 2 cells with the learned potential PET-MAD, 64 runs (168 atoms): 2,744 to 5,994 s each on 4 vCPUs (AMD EPYC, Intel Xeon).", "r²SCAN relaxation, 128 runs (168 atoms): 97 to 1,153 s each on 16 vCPUs (AMD EPYC, Intel Xeon).", "HSE06 single point, 4 runs (168 atoms): 422 to 689 s each on 16 vCPUs (AMD EPYC, Intel Xeon)."]}